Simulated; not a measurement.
{"formula": "Y3ScIn12", "space_group": "P4/mmm", "property": "surface energy and work function", "of": {"face": "(1 1 4)", "termination": "Y3ScIn12, with Y3ScIn12 at 2.65 Å beneath it as cut"}, "method": {"name": "r²SCAN on a slab", "program": "dft", "known_error": "In our r²SCAN tests, work functions were 0.2 eV too low on average and up to 0.7 (37 faces of 16 crystals), and five elements' mean surface energies within 21% of measurement; compounds' are untested."}, "notes": ["The surface stress is rough: in our test on one face of a metal, it went from 0.8 to 1.9 N/m with the mesh and the thickness.", "The slab is bare and stoichiometric. A learned potential (PET-OMat) chose its cut and starting positions, from which r²SCAN relaxed it. A reconstruction may have been missed, and no other thickness was tried."], "structure": {"cell": {"a": 4.585, "c": 18.319}, "sites": [["Y", "1a", 0, 0, 0], ["Y", "2g", 0, 0, 0.2539], ["Sc", "1b", 0, 0, 0.5], ["In", "1c", 0.5, 0.5, 0], ["In", "1d", 0.5, 0.5, 0.5], ["In", "2h", 0.5, 0.5, 0.2522], ["In", "4i", 0, 0.5, 0.1267], ["In", "4i", 0, 0.5, 0.3806]], "relaxed_in": "r²SCAN", "starting_structure": "a calculated one from the Alexandria database", "slab": {"atoms": 64, "thickness_A": 10.6, "surface_cell": {"a": 6.48, "b": 22.45, "gamma": 90.0}}}, "values": {"surface_energy_J_per_m2": 0.71, "work_function_eV": 4.05, "tensile_surface_stress_averaged_over_directions_N_per_m": 2.0, "outer_atoms_move_out_from_slab_middle_A": {"In": {"least": 0.1, "greatest": 0.26}, "Y": {"least": -0.1, "greatest": 0.0}, "Sc": -0.23}}, "ground_state": {"method": "r²SCAN", "program": "dft", "energy_above_hull_meV_per_atom": 1, "magnetic_order": "none"}, "notes_on_the_results": {"notes": ["The cut breaks 16.5 In–In (3.17 to 3.29 Å), 12.4 Y–In (3.24 to 3.27 Å) and 4.1 Sc–In (3.17 to 3.24 Å) bonds per nm², for the two new faces together."]}, "run_times": {"this_property": ["The learned potential PET-OMat, first guess at the structure, which DFT may not use (16 atoms): 7 s on 4 vCPUs (AMD EPYC).", "The learned potential PET-OMat, screening and relaxations of candidate slabs, 4 runs: from 26 s (at most 112 atoms, 1 face) to 3.3 min (at most 112 atoms, 14 faces) on 16 vCPUs, summing to 5.4 min.", "r²SCAN relaxation in a fixed cell, 4 runs (cell with vacuum): from 16 s (16 atoms, 64 k-points, 5 steps) to 3.2 min (64 atoms, 12 k-points, 6 steps) on 16 vCPUs, summing to 4.5 min.", "r²SCAN single point, 7 runs: from 13 s (16 atoms, 144 k-points, cell with vacuum) to 1.8 min (48 atoms, 36 k-points, cell with vacuum) on 16 vCPUs, summing to 5.5 min.", "Together these used 4.1 vCPU-hours.", "These runs were for 4 cuts of its faces together."]}}